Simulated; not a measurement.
{"what": "Modifying a surface, as before an etch: added H, on bare diamond(100), with symmetric dimers (2×1)", "coverage": "24 H atoms in the cell, which is 23.7 per nm², or 3/2 for each (1×1) cell of the unreconstructed face", "series": "The coverage changes, through 2, 4, 8, 12, 16, 20 and 24 in the cell.", "method": "Plane-wave PAW DFT in our DFT code, with a smooth cutoff centred on 570 eV, a Γ-centred 3×3 mesh, a dipole correction, and Gaussian smearing of 0.02 eV, extrapolated to zero. Slabs and gases were relaxed in r²SCAN+rVV10. RPBE, rev-vdW-DF2 and HSE06 are single points on the r²SCAN+rVV10 structures and lattice, and of those only rev-vdW-DF2 has dispersion. The cell keeps the untreated lattice, so a modified layer can be strained. Energies have no zero-point, thermal or spin–orbit terms, and none is a barrier. Each slab's energy had a search for lower electronic states, spin-polarised ones included (a lighter one in HSE06). Each gas is the lowest of a few shapes, in each functional's own lowest spin, which needn't be the measured ground state.", "starting_surface": "C₁₂₈H₁₆, over 101.2 Å². The slab was cut from the bulk crystal, with 8 atomic layers and a back of H-ended dimers. The lowest 3 layers and their H are held. In r²SCAN+rVV10 this slab is slightly lower with weak magnetic moments, which may be an artefact of the functional.", "search": "Basin hopping with short anneals, on the learned potentials PET-MAD-XS and PET-MAD-S (1.6), which have no spin, tried 21,666 structures, with the added atoms on the surface, in its bonds and beneath it. From the lowest, 200 more were tried on another learned potential. The lowest structures with other added elements were also tried here, first on a learned potential. The surface's own atoms could move, but none was added or lost. A structure didn't count if a molecule had come off (but for a hydride that hydrogen bonds hold), if two like added atoms had bonded, if one lay among the held atoms, or if it stood over 6 Å above the starting top. DFT calculated 20 of them and relaxed 5, with PET-MAD-S choosing the optimiser's steps. The lowest in this cell needn't be the real surface's form, nor one that it can reach.", "known_errors": "This kind's check against measurements passed for structures, and missed for energies and levels. In r²SCAN+rVV10, 25 bond lengths of adatoms on metals, Si and Ge were off by a mean 1.3% (0.03 Å), and the commonest site was right in all 30 layers, though for I on Ni(100) the lowest structure was a rebuilt one, and not the measured overlayer. It overbound H, O, Cl and I on metals by a mean 12% of the bond to the free atom (0.41 eV in 14 cases, against a mark of 8%), and by 28% in the four with a halogen. On those 14, rev-vdW-DF2 erred by 12% and RPBE by 5%. They take the lowest calculated coverage, which can be below the measured one. In r²SCAN+rVV10, eight changes of a work function, ionisation energy or electron affinity were off by a mean 38% (0.51 eV, against a mark of 25%), and 11 of 12 measured signs were right. The largest error was 87% (2.6 eV), for O on diamond, where the search found a rebuilt layer that the real surface needn't have. No binding energy was checked on a semiconductor. Against nine measured enthalpies of reactions among main-group gases, the bare electronic energies were off by a mean 2% (0.16 eV) in r²SCAN+rVV10, 8% in RPBE, 5% in rev-vdW-DF2 and 2% in HSE06. Against four of tungsten's fluorides, which also lack spin–orbit coupling, r²SCAN+rVV10 overbound by a mean 7% (0.9 eV). Removal energies haven't been checked against measurements, and aren't etch rates. They can jump by several eV between coverages, with how well the hole heals. Of about 1,600 whose remaining atoms another calculation also reached, a fifth were over 10% lower with the rest in its lowest known form. RPBE's removal energies can be far below the others'. In one test each on Si, TiN and HfO₂, relaxing the slabs in RPBE at its own volume raised them by 1, 5 and 19% (up to 0.65 eV), which closed under a fifth of that difference. A second search, twice as hard and from another seed, ended over 0.05 eV a cell above or below the first in 3 of 78 plain overlayers, and in 33 of 76 rebuilt layers. Those 33 differed by a median 3% of the mean reaction energy (0.04 eV), and four by over 10%. On the same structures and one k-point, VASP differed from our DFT code by a mean 0.7% in both 173 reaction energies (0.01 eV) and 100 removal energies (0.03 eV). Lower structures can still have been missed. A rebuilt layer's shift of levels depends on the structure that its search ended in, which all the methods share. In 76 such layers a second search moved it by a mean 22% (0.24 eV) in r²SCAN+rVV10, and by up to 2 eV, with a change of sign. It moved 78 plain overlayers' shifts by a mean 4%, and seven of those by 0.05 to 0.5 eV.", "lowest_structure_in_r²SCAN+rVV10": "Back bonds broken in the cell: 6. Added atoms that lie beneath a neighbour: 0. Atoms other than H, N, O, S and halogens that lie over 1.2 Å from the starting places that they best match: 2 C (up to 3.3 Å; 2 lifted by over 1.5 Å, and at most 1.5). New bonds among the surface's own atoms: 2 C–C.", "reaction_energies_eV (negative is downhill)": [{"reaction": "1/2 H₂(g) → H(surface)", "mean_from_the_starting_surface": {"r²SCAN+rVV10": -1.35, "RPBE": -1.15, "rev-vdW-DF2": -1.24, "HSE06": -1.36}, "methods_on_its_sign": "they agree", "mean_from_20_to_24_in_the_cell": {"r²SCAN+rVV10": -0.21, "RPBE": -0.11, "rev-vdW-DF2": -0.14, "HSE06": -0.19}}, {"reaction": "H(g) → H(surface)", "mean_from_the_starting_surface": {"r²SCAN+rVV10": -3.69, "RPBE": -3.44, "rev-vdW-DF2": -3.67, "HSE06": -3.63}, "methods_on_its_sign": "they agree"}], "taking_off_an_atom": {"about": "The energy to take one atom of the surface into the gas, alone or with ligands from within 5 Å. PET-MAD-S ranked up to 12 unlike atoms that have enough within that reach, mostly with only their own and the nearest others, and DFT relaxed what the easiest of those left behind. That had no further search, so each value is an upper bound on its reaction's energy in this cell. A lone atom was taken from a modified site. Bonds and moves are net changes, since a like atom can drop into the hole. Only these products were tried.", "from_this_surface": [{"leaves_as": "CH₃(g)", "its_unpaired_electrons_in_r²SCAN+rVV10": 1, "energy_eV": {"r²SCAN+rVV10": 3.88, "RPBE": 3.4, "rev-vdW-DF2": 4.13, "HSE06": 3.84}, "methods_on_the_sign": "they agree", "bonds_cut": {"C–C": 1}, "its_ligands": "It had 3 of its 3 ligands already.", "atoms_tried": 10, "largest_move_of_the_rest_Å": 0.13}, {"leaves_as": "CH₂(g)", "its_unpaired_electrons_in_r²SCAN+rVV10": 2, "energy_eV": {"r²SCAN+rVV10": 4.29, "RPBE": 3.88, "rev-vdW-DF2": 4.5, "HSE06": 4.24}, "methods_on_the_sign": "they agree", "bonds_cut": {"C–C": 1, "C–H": 1}, "net_bonds_gained_by_the_rest": {"C–H": 1}, "its_ligands": "It had 2 of its 2 ligands already.", "atoms_tried": 9, "largest_move_of_the_rest_Å": 1.29}, {"leaves_as": "CH₄(g)", "its_unpaired_electrons_in_r²SCAN+rVV10": 0, "energy_eV": {"r²SCAN+rVV10": 3.11, "RPBE": 2.24, "rev-vdW-DF2": 2.92, "HSE06": 2.92}, "methods_on_the_sign": "they agree", "bonds_cut": {"C–C": 1, "C–H": 1}, "its_ligands": "It had 3 of its 4 ligands, and took 1 from other atoms.", "atoms_tried": 9, "largest_move_of_the_rest_Å": 0.2}], "from_the_starting_surface": [{"leaves_as": "C(g)", "its_unpaired_electrons_in_r²SCAN+rVV10": 2, "energy_eV": {"r²SCAN+rVV10": 9.87, "RPBE": 9.75, "rev-vdW-DF2": 10.45, "HSE06": 10.34}, "methods_on_the_sign": "they agree", "bonds_cut": {"C–C": 3}, "atoms_tried": 3, "largest_move_of_the_rest_Å": 0.55, "doubts": ["Some of these results are doubtful; see the notes after them."], "notes_on_the_results": {"doubts": ["In r²SCAN+rVV10 the program warned of: unconfirmed state.", "In RPBE the program warned of: unconfirmed state.", "In rev-vdW-DF2 the program warned of: unconfirmed state."]}}]}, "the_modified_layer": {"about": "All in r²SCAN+rVV10, as means over each group. For the surface's own atoms, two numbers are the values before and after the modification. Bonds are judged by distance. A back bond joins two of the starting surface's atoms, other than H and terminal groups, and counts as broken once it's 25% longer or another atom has gone into it. ICOHP (more negative for a stronger covalent bond, and not a bond energy) and the bond order ICOBI come from our DFT code's own, still provisional projection, and compare only between bonds of the same elements. Bader's charges are left out where their basins are in doubt. Löwdin's depend on the projection, and show only trends.", "added_atoms": [{"atoms": "24 H, bonded to 1 C", "height_over_those_Å": 0.75, "Bader_charge_e": -0.03, "Löwdin_charge_e": 0.16, "H–C": {"length_Å": 1.086, "ICOHP_eV": -8.76, "ICOBI": 0.92}}], "lowest_and_highest_added_atom_over_the_starting_top_Å": [0.03, 2.07], "mean_distance_to_the_nearest_like_added_atom_Å": {"H": 1.79}, "the_surface's_atoms": [{"atoms": "14 C, bonded to 1 H of the added atoms", "rise_Å": 0.05, "Bader_charge_e": [-0.02, 0.02], "change_of_Löwdin_charge_e": -0.15, "size_of_the_Hirshfeld_moment_μB": [0.19, 0], "back_bonds_an_atom": {"before": 3.3, "kept": 3.0, "broken": 0.3}, "kept_back_bonds": {"to": "C", "length_Å": [1.491, 1.547], "ICOHP_eV": [-12.16, -10.42], "ICOBI": [1.115, 0.962]}}, {"atoms": "2 C, bonded to 2 H of the added atoms", "rise_Å": 0.17, "Bader_charge_e": [-0.04, 0.03], "change_of_Löwdin_charge_e": -0.3, "size_of_the_Hirshfeld_moment_μB": [0.26, 0], "back_bonds_an_atom": {"before": 3.0, "kept": 2.0, "broken": 1.0}, "kept_back_bonds": {"to": "C", "length_Å": [1.507, 1.53], "ICOHP_eV": [-11.5, -10.72], "ICOBI": [0.983, 0.985]}}, {"atoms": "2 lifted C, bonded to 3 H of the added atoms", "rise_Å": 1.52, "Bader_charge_e": [-0.04, 0.03], "change_of_Löwdin_charge_e": -0.47, "size_of_the_Hirshfeld_moment_μB": [0.26, 0], "back_bonds_an_atom": {"before": 3.0, "kept": 0.0, "broken": 3.0, "new": {"C": 1.0}}}], "broken_back_bonds_in_the_cell": 6, "the_cell's_net_and_summed_absolute_moments_μB": {"before": [0.0, 4.2]}}, "levels_eV": {"about": "The edges are the highest filled and lowest empty levels on the mesh, from the vacuum over the top face. The whole slab's are often states of its untreated back. They are a thin slab's, which may be surface states, and aren't the bulk's ionisation energy or electron affinity.", "edges": {"r²SCAN+rVV10": {"before": {"whole_slab": [-5.97, -4.09]}, "after": {"whole_slab": [-4.16, -0.49]}}, "HSE06": {"before": {"whole_slab": [-6.35, -3.8]}, "after": {"whole_slab": [-4.66, -0.59]}}}, "rise_of_the_vacuum_level_over_the_held_atoms'_potential": {"r²SCAN+rVV10": -2.76, "RPBE": -2.73, "rev-vdW-DF2": -2.79, "HSE06": -2.81}}, "other_structures": {"others_that_r²SCAN+rVV10_relaxed_to_within_0.01_to_0.2_eV_a_cell": 0}, "structure": {"about": "Relaxed in r²SCAN+rVV10, in Cartesian Å, and without its 64 deepest atoms.", "cell": [[10.062, 0.0, 0.0], [0.0, 10.062, 0.0], [0.0, 0.0, 27.0]], "added": ["H 6.68 6.55 11.10", "H 1.64 1.51 11.10", "H 3.39 1.50 11.10", "H 8.42 6.53 11.10", "H 7.54 5.10 10.59", "H 2.52 0.06 10.59", "H 2.52 3.70 10.12", "H 7.55 8.73 10.12", "H 4.95 3.77 10.12", "H 0.09 3.77 10.12", "H 5.12 8.80 10.12", "H 9.98 8.80 10.12", "H 5.03 6.31 10.10", "H 10.06 1.28 10.10", "H 5.04 1.28 10.10", "H 0.01 6.31 10.10", "H 7.55 2.21 9.86", "H 2.52 7.24 9.86", "H 2.52 5.52 9.85", "H 7.55 0.49 9.85", "H 8.18 3.79 9.06", "H 3.15 8.82 9.06", "H 6.91 3.79 9.06", "H 1.88 8.82 9.06"], "others": ["C 7.55 6.19 10.55", "C 2.52 1.16 10.55", "C 2.52 6.39 9.18", "C 7.55 1.36 9.18", "C 7.55 6.73 9.12", "C 2.52 1.70 9.12", "C 4.96 3.35 9.11", "C 0.07 3.35 9.11", "C 5.10 8.38 9.11", "C 9.99 8.38 9.11", "C 2.52 3.32 9.10", "C 7.55 8.35 9.10", "C 5.04 6.75 9.10", "C 0.01 1.72 9.10", "C 5.03 1.72 9.10", "C 10.06 6.75 9.10", "C 8.93 3.76 8.31", "C 6.17 3.76 8.31", "C 3.89 8.79 8.31", "C 1.14 8.79 8.31", "C 3.77 6.38 8.31", "C 8.80 1.34 8.31", "C 6.29 1.34 8.31", "C 1.26 6.38 8.31", "C 1.29 3.69 8.30", "C 3.74 3.69 8.30", "C 6.32 8.72 8.30", "C 8.78 8.72 8.30", "C 6.29 6.39 8.28", "C 8.81 6.39 8.28", "C 3.78 1.36 8.28", "C 1.25 1.36 8.28", "C 3.78 5.03 7.48", "C 1.26 5.03 7.48", "C 6.26 5.05 7.48", "C 8.84 5.05 7.48", "C 6.29 0.00 7.48", "C 8.81 0.00 7.48", "C 1.23 0.02 7.48", "C 3.81 0.02 7.48", "C 8.78 2.57 7.36", "C 6.32 2.57 7.36", "C 3.75 7.60 7.36", "C 1.28 7.60 7.36", "C 1.26 2.55 7.30", "C 3.77 2.55 7.30", "C 6.29 7.58 7.30", "C 8.80 7.58 7.30", "C 7.55 5.03 6.58", "C 2.52 0.00 6.58", "C 2.52 5.04 6.57", "C 7.55 0.01 6.57", "C 5.02 5.05 6.55", "C 0.01 5.05 6.55", "C 5.04 0.01 6.55", "C 10.05 0.01 6.55", "C 7.55 2.57 6.49", "C 2.52 7.60 6.49", "C 10.05 2.55 6.47", "C 5.02 7.59 6.47", "C 5.04 2.55 6.47", "C 0.01 7.59 6.47", "C 2.52 2.55 6.45", "C 7.55 7.58 6.45", "C 2.52 6.30 5.69", "C 7.55 1.27 5.69", "C 5.02 6.30 5.68", "C 7.55 6.29 5.68", "C 10.05 1.26 5.68", "C 0.01 6.30 5.68", "C 5.04 1.26 5.68", "C 2.52 1.26 5.68", "C 7.55 3.81 5.57", "C 2.52 8.85 5.57", "C 5.04 3.81 5.57", "C 10.06 3.81 5.57", "C 5.03 8.84 5.57", "C 0.00 8.84 5.57", "C 2.52 3.81 5.56", "C 7.55 8.84 5.56"]}, "run_times": ["r²SCAN+rVV10 relaxation of the starting surface in our DFT code, with other functionals' single points (144 atoms): 2,129 s on 16 vCPUs (AMD EPYC).", "r²SCAN+rVV10 relaxations of a gas in our DFT code, with other functionals' single points, 6 runs (1 to 5 atoms): 29 to 422 s each on 8 vCPUs (AMD EPYC).", "relaxations with the treatment undone, on the learned potential PET-MAD-S (1.6): 64 s on 16 vCPUs (Intel Xeon).", "r²SCAN+rVV10 relaxations of the surfaces that products leave behind, in our DFT code, with other functionals' single points, 2 runs (143 to 163 atoms): 2,890 to 4,372 s each on 16 vCPUs (AMD EPYC, Intel Xeon).", "HSE06 single points in our DFT code, from r²SCAN+rVV10's states (143 atoms): 88 s on one H200.", "basin hopping on the learned potentials PET-MAD-XS and PET-MAD-S (1.6), 2 runs (168 atoms): 7,988 to 9,474 s each on 16 vCPUs (AMD EPYC, Intel Xeon).", "random changes to structures, with no calculation: 23 s on 4 vCPUs (AMD EPYC).", "relaxations with a learned potential, and not DFT, 2 runs (168 atoms): 2 to 17 s each on one shared H100.", "r²SCAN+rVV10 relaxations of a coverage's candidates in our DFT code, with other functionals' single points (168 atoms): 4,291 s on 16 vCPUs (AMD EPYC).", "HSE06 single points in our DFT code, from r²SCAN+rVV10's states (168 atoms): 122 s on one H100.", "a look for atoms to remove, on the learned potential PET-MAD-S (1.6): 87 s on 16 vCPUs (Intel Xeon)."]}